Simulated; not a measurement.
{"formula": "NaYbMo2O8", "space_group": "I-4", "property": "effective masses", "method": {"name": "r²SCAN without spin–orbit coupling or phonons, as the bare bands' conductivity masses, averaged over each edge's carriers at 300 K", "program": "The DFT code and BoltzTraP2 26.3.1"}, "notes": ["A carrier's mass is the harmonic mean over directions.", "The distance to the next band is the least at one k-point, among the states within 0.1 eV of the edge.", "A density-of-states mass is that of one band with both spins which would hold as many carriers.", "Spin–orbit coupling on its heavy atoms can change the masses markedly.", "The moments are held in their order, which a real crystal may have lost at 300 K. Another order, even of nearly the same energy, can halve or double a heavy mass.", "Values are capped at 50 mₑ. A heavier mass is only rough, and the interpolation's noise can make it far too light.", "Coordinates of k are in the reciprocal axes of the conventional cell.", "The remaining notes are on the crystal's structure and ground state.", "r²SCAN binds trivalent Yb too weakly, by about 0.6 eV for each Yb atom beyond its usual error, and divalent YbCl₂ by 0.4, in our tests against measurement. It also puts Yb's filled 4f levels too high, which narrows the gap of a compound of divalent Yb or closes it.", "Beside the open 4f shell of trivalent Ce, Eu or Yb, the gap in r²SCAN usually opens at the 4f levels, and was 4 to 8 times too narrow in our tests on five oxides.", "r²SCAN can choose the wrong magnetic order, or give one to a crystal that really has none."], "caution": "Some of these results are doubtful; see the notes after them.", "structure": {"cell": {"a": 5.146, "c": 11.139}, "sites": [["Na", "2a", 0, 0, 0], ["Yb", "2c", 0, 0.5, 0.25], ["Mo", "2b", 0, 0, 0.5], ["Mo", "2d", 0, 0.5, 0.75], ["O", "8g", 0.1481, 0.2442, 0.41], ["O", "8g", 0.1654, 0.7458, 0.8321]], "relaxed_in": "r²SCAN", "starting_structure": "a guess, made by putting other elements into another crystal's structure, and relaxing or resizing it with learned potentials"}, "values": {"electron_mass_mₑ": "over 50", "electron_masses_by_direction_mₑ": {"in the ab plane": "over 50", "along c": "over 50"}, "electron_density_of_states_mass_mₑ": 27, "effective_density_of_conduction_states_at_300_K_per_cm3": 3.4e+21, "conduction_bottom_at": "zone-boundary point k = (0, 0, 1)", "distance_to_the_next_conduction_band_of_its_spin_eV": 2.65, "distance_to_the_conduction_bottom_of_the_other_spin_eV": 2.66, "hole_mass_mₑ": 3.4, "hole_masses_by_direction_mₑ": {"in the ab plane": 2.5, "along c": 13}, "hole_density_of_states_mass_mₑ": 3.7, "effective_density_of_valence_states_at_300_K_per_cm3": 1.8e+20, "valence_top_at": "Γ", "distance_to_the_next_valence_band_of_its_spin_eV": 0.0, "distance_to_the_valence_top_of_the_other_spin_eV": 0.06}, "ground_state": {"method": "r²SCAN", "program": "dft", "energy_above_hull_meV_per_atom": 0, "magnetic_order": "ferromagnetic", "kind_of_order_is_decided_in_this_method": false}, "notes_on_the_results": {"notes": ["The conduction band comes within 0.02 eV of its bottom at Γ too.", "Electrons, whose edge lies at the zone-boundary point k = (0, 0, 1): 60 mₑ in the ab plane and 490 along c, with a harmonic mean of 85. Their band comes within 0.02 eV of that edge at Γ, where the gap counts as direct. Their density-of-states mass, that of one band with both spins which would hold as many carriers as all their valleys do, is 26.6 mₑ. At the edge's own wavevector, the next band of its spin lies 2.73 eV higher. Among the states within 0.1 eV of the edge, that vertical distance falls to about 2.65 eV. The other spin's edge lies about 2.66 eV higher.", "Two bands of one spin meet at the valence top, to within 5 meV.", "The gap of these bands, 0.77 eV, is well under HSE06's, 4.19, so their edges may be other states than the real ones, or have other shapes.", "The remaining notes are on the crystal's structure and ground state.", "The magnetic order is undecided, since the lowest states are too close to rank with confidence."], "on_the_method": {"known_error": "We have no test on magnets or on bands as narrow as its electrons' and holes', whose masses depend strongly on the functional, and whose real carriers often hop as small polarons."}}, "run_times": {"this_property": ["r²SCAN single point with band energies, 5 runs (12 atoms, 256 k-points, spin-polarised): from 24 s (bands at 67 k-points) to 41 s (bands at 239 k-points) on 16 vCPUs, summing to 2.6 min.", "r²SCAN single point with band energies (12 atoms, 256 k-points, bands at 1 k-point, spin-polarised): 22 s on 4 vCPUs (AMD EPYC).", "BoltzTraP2, band interpolation and Boltzmann transport (12 atoms, 12 bands, 358 irreducible k-points): 10 s on 4 vCPUs (Intel Xeon).", "Together these used 43 vCPU-minutes."]}}